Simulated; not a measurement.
{"film": "Ir", "face": "Ir(111)", "precursor": "Ir(MeCp)(chd)", "co_reactants": ["HCOOH"], "abbreviations": {"MeCpH": "1-methylcyclopentadiene, C6H8", "MeCp": "methylcyclopentadienyl, C6H7", "chd": "1,3-cyclohexadiene, C6H8", "C6H6": "benzene, C6H6"}, "about": "A calculated cycle of thermal atomic layer deposition (ALD), in growth on one face of the film itself, so it says nothing of nucleation on another material. Its values are calculated, and use a measurement only where they say so. The precursor and the process may never have been tried, and volatility wasn't calculated. * marks an adsorbed species, (g) a gas and (s) a solid. Formulas show which atoms are joined, and no multiple bonds.", "caveat": "In rev-vdW-DF2's tests of this slab with Cl, CO and an adatom, a finer k-mesh than the energies' moved an energy of adsorption by up to 0.02 eV (1.0%), a wider cell (where the site was the same) by 0.05 eV (2.3%), and more held layers by 0.06 eV (2.9%), where the percentages are of those energies' mean size.", "series": ["Thermal ALD on Ir(111) with HCOOH, in which the metal's precursor changes", "Thermal ALD on Ir(111) from Ir(MeCp)(chd), in which the co-reactant changes", "Thermal ALD from Ir(MeCp)(chd) and HCOOH, in which the film or its face changes"], "conditions": "Ir(MeCp)(chd) at 10 Pa for 2 s, then HCOOH at 100 Pa for 10 s, each followed by 5 s in vacuum.", "method": {"slab": "The slab was cut from the crystal at rev-vdW-DF2's lattice (a = 3.859 Å), and is 11.1 Å thick, with its lowest 67% of atoms held.", "dft": "Plane-wave PAW DFT in our DFT code. Each adsorbed fragment and each step was calculated alone on a slab about 11 to 14 Å wide. Learned potentials proposed poses and paths, and rev-vdW-DF2 gave the structures and the adsorbates' harmonic vibrations. r²SCAN+rVV10, optB88-vdW and RPBE are single points on those. optB88-vdW is close kin to rev-vdW-DF2, so their agreement shows little. RPBE has no dispersion, and can leave a molecule unbound on those structures, which acts as a false barrier to its landing, so its kinetics means little for bulky precursors.", "network": "The steps were listed by rule: the loss of each ligand, the scissions of small fragments, chosen transfers of H and of ligands, and the ways to volatile products. A step outside that list may be faster. A metal complex or silane that any of our cycles doses is taken only in the pose in which it lands, even where a step makes it on the face. Some have a form that is lower by 0.2 to about 2 eV, so such a step can be far too slow. A larger ligand breaks down only by the one or two routes that a rough search with the learned potential PET-MAD found easiest, and takes H in one order. That choice matters: for one Ru precursor, adding other cycles' carbon fragments cut the growth 7 to 600 times, and the precursor's own deposition thousands of times.", "rates": "Harmonic transition-state theory, on the adsorbates' own modes less a saddle's lowest, with those under 50 cm⁻¹ raised to that, and ideal gases with their full entropy. There's no tunnelling, and equivalent paths count once. Diffusion and a molecule's landing in its adsorbed state are assumed to have no barrier. An atom joins or leaves a solid, with no barrier, as a bare adatom. On a flat face a lone one usually lies well above the solid, so the last ligand may leave more easily at a real step or island. A metal atom can also do so with one of the face's O, as at a kink, and in a further run with one halogen. Either can give etching, which may or may not be real. Where DFT's layers of a compound film's own elements, or of Al or Zn, gather into islands, atoms also pass straight between those and the solids, which can speed etching as well as growth, though a step's values are a lone adatom's. Other atoms first have to leave theirs.", "simulation": "Our own mean-field rate equations, with 15 sites a nm² and nothing fitted to measurements, ran from the clean face for up to 100 cycles. Residues can go on building up for thousands, so even a growth that isn't marked as still changing may later fall, or stop. By-products never return, one with a metal, Si or B but no C or H leaves no faster than its vapour pressure in that functional allows (where it isn't also a reactant, and the calculated solids and 100 Pa of O2 can make it up; RPBE's is often many powers of ten above the others', and can give false etching), and the face keeps its structure. In a cycle, residues stay on top and block the face, and a solid that their chemical potentials favour is only noted. The precursor was also run by itself, on the steps that all its cycles on this face share, and once more with its metal's carbides, nitrides, oxides and phosphides free to grow and one atomic layer of the film within reach. Any carbon of its own can also become graphite, with no barrier, in a third such run, and in no other. In those three its own O, and its N except on a nitride, are crowded as its other fragments are. No other solid has a surface of its own, so the model can miss the growth of an oxide that ends a real window. The cycles ended sooner only where they repeated exactly, or were very slow to integrate. Any others are marked as still changing if their deposit varied by over 5% plus 0.005 atoms a nm² in the last 30, unless they swing. A swing's mean can depend on the time steps. Bare foreign adatoms that are under 1e-20 a site name no solid, unless the face also holds islands of them, or bare carbon chains.", "crowding": "A fragment's binding weakens as in DFT's layers of it, or of one with the same two or more atoms other than H, and steeply beyond the densest, which a small cell can make too sharp for a large ligand. Any other, and NH3, is raised by the layer's spreading pressure times its van der Waals footprint, and if it's volatile by at most its binding. Any attraction in DFT's layers is left out, unless single atoms gather into islands. A gas with a calculated vapour pressure counts as volatile above 1e-4 Pa, a sharp switch that can itself start or stop the growth. Only this cycle's own layers lend their curves, so another cycle on this face may crowd the same fragment differently. A molecule that may lie on top of the layer takes almost no room, so one that evaporates slowly can pile up past a layer. A metal complex's saddle is raised as its reactants are, and any other by the mean of its two sides. There are no hydrogen bonds between unlike species, so NH3 and H2O are hindered too much. In 5678 of our rev-vdW-DF2 calculations of a fragment or a saddle in a layer of another, made after this rule was chosen, the mean rise was 0.52 eV, and 0.80 eV by this rule, whose mean error was 0.50 eV (77% of the rises' mean size). 40% of those layers were of O, CO, Cl or F, and 75% on pure metals. A full layer can jam, since a step's products need their whole size in it, which can give a false lack of growth. Growth can be very sensitive to those sizes: making one residue 7% smaller cut one cycle's a hundredfold, and giving fragments that differ only in H their own sizes, in place of one, moved some onsets by over 200 K, in several functionals alike. The model also assumes that H crowds only H, that bare metal atoms crowd only each other, that a co-reactant's own O, N, halogen, Si, B, Al or Zn species crowd only each other (but for O beside a halide or oxide precursor), and that all the rest crowd each other. In DFT's layers those groups do crowd each other. The assumption stands in for a real layer's defects and for reactions on top of it, so the groups' amounts can add up to more than a real face holds. One further run has a single group. Where a layer was calculated in two cells, and its lone fragment binds more strongly in the wider one than in the narrower, that gain counts as part of the crowding here, also for the fragments that take its curve, and so isn't in the printed steps."}, "checks_against_measurements": ["This model missed our pass mark against published processes (70% of each outcome right, and temperatures within 50 K, better than guessing their median and 75% in order). So did an earlier version, whose cases guided its changes. It ran at its own doses, on flat faces, and is fitted to no case, but wasn't built blind to any. Growth counted, self-limited or not, at any temperature that the paper tried, unless one foreign solid stayed favoured. The figures are rev-vdW-DF2's. Its new cases are too few for a pass. Of 6 processes that grew the metal, it grew it in 3, but all of those are just old cases with one more dose. In 6 that grew an oxide or a nitride, it grew no metal, but nothing else either. For 7 precursors, its temperatures of decomposition were a mean 219 K from the published ones (42% of the absolute temperature; +162 K with its sign), or 120 K (23%; +40 K) if their carbon can become graphite, against 85 K for guessing their median. Many of the published ones are only upper bounds, and one is disputed. On the old cases, which are no test of the changes, it grew the metal in 19 of the 24 that did (RPBE in 4, and rev-vdW-DF2 in 2 if every adsorbate crowds every other), and wrongly in 3 of the 11 that didn't. It was off by 78 K (16%; +58 K) in 18 lowest reported temperatures of growth, against 47 K for guessing, and by 267 K (50%; +255 K) in 8 of decomposition, or 126 K (24%; +37 K) with graphite, against 86 K. Temperatures outside 50 to 650 °C count as those ends, and without graphite 9 of the 15 precursors didn't decompose below 650 °C. Most of the processes that grew the metal burn the ligands of Ru, Rh or Ir, and none confirms the model's growth from a chloride, or of a silicide or an aluminide.", "Against the tabulated enthalpies of 26 whole reactions of 12 precursors (halides, carbonyls and RuO₄), for each molecule of precursor, the mean absolute error was 1.57 eV (47% of the mean size) in rev-vdW-DF2, 1.59 (47%) in r²SCAN+rVV10, 1.94 (57%) in optB88-vdW and 1.76 (52%) in RPBE. Every one was too far uphill in every method, so the methods' spread doesn't show this error. VASP repeated three of them in all but RPBE, and was a further 0.05 to 0.36 eV uphill (2% to 13% of the error). In rev-vdW-DF2, 93 differences between them of over 0.3 eV (5.1 on average) were 15% off, and 95% had the right sign. So rev-vdW-DF2 missed our pass mark (0.5 eV and 15%). For 3 that burn two precursors' ligands, the mean absolute error was 5.53 eV (8.9% of the mean size) in rev-vdW-DF2, 4.46 (7.1%) in r²SCAN+rVV10, 5.67 (9.1%) in optB88-vdW and 4.88 (7.8%) in RPBE. So rev-vdW-DF2 missed our pass mark (the same).", "Against 15 barriers of small molecules on Ru, Rh, Ir and NiAl, derived from measurements (three are those of functionals that match molecular beams, one of them RPBE), the mean absolute error was 0.41 eV (46% of the mean size) in rev-vdW-DF2, 0.50 (55%) in r²SCAN+rVV10, 0.35 (39%) in optB88-vdW and 0.16 (18%) in RPBE. On average rev-vdW-DF2 put the 7 from the gas 0.56 eV (77%) too low, the 5 splittings on the surface 0.29 eV (31%) too low and the 3 recombinations 0.28 eV (22%) too high. In rev-vdW-DF2, 29 differences between them of over 0.2 eV (0.87 on average) were 58% off, and 86% had the right sign. So rev-vdW-DF2 missed our pass mark (0.2 eV and 25%, with differences under 50% off and 85% right in sign). RPBE met it. Trends between faces are barely tested. No measured case had a halogen, a precursor or a large ligand, or was on Mo or a silicide.", "Against 9 binding energies of H, O and small molecules on Ru, Rh and Ir, derived from measurements, the mean absolute error was 0.33 eV (29% of the mean size) in rev-vdW-DF2, 0.49 (43%) in r²SCAN+rVV10, 0.33 (29%) in optB88-vdW and 0.29 (25%) in RPBE. In rev-vdW-DF2, all of them were too strong. RPBE's error is mostly that of NH₃ and two alkanes, which it binds too weakly or not at all. In rev-vdW-DF2, 7 differences between them of over 0.2 eV (0.61 on average) were 25% off, and 100% had the right sign. So rev-vdW-DF2 missed our pass mark (0.2 eV and 25%, with differences under 50% off and 85% right in sign). Trends between faces are barely tested. No measured case had a halogen, a precursor or a large ligand, or was on Mo or a compound."], "this_network": {"fragments": 80, "steps": {"with a saddle": 110, "with an estimated top": 4}, "layers": 13}, "how_steps_are_given": "Each functional's list is the reaction energy and the barrier (electronic, in eV), and log10 of the rate constant per second at 200, 300 and 400 °C. All are for the bare face, and count from reactants that lie apart, so crowding changes them. A rate is the constant times each reactant's coverage, and a landing's is for one site at its dose's pressure. The bonds and the prefactor are rev-vdW-DF2's, and the prefactor goes with the electronic barrier at 300 °C. The lists of fastest steps rank only scissions, chosen transfers and desorption, and not additions or most other reverse steps, which may be faster.", "cycle": {"simulation": "rev-vdW-DF2's at 400 °C", "outcome": "self-limited growth, with solid C favoured", "its last cycle's balance for each Ir atom, to two figures, without traces but with side reactions, which an endless supply of gas can make huge": "Ir(MeCp)(chd)(g) + 300000 HCOOH(g) → Ir(s) + 0.72 C6H6(g) + 300000 CO2(g) + 3000 CO(g) + 300000 H2(g) + 3000 H2O(g)", "route": "One closed route along that cycle's net flows, for one unit of Ir. Others run beside it, so its net reaction needn't be the balance.", "net": {"reaction": "Ir(MeCp)(chd)(g) + 12 HCOOH(g) → Ir(s) + 24 CO(g) + 39/2 H2(g)", "electronic energy, and free energy at 200, 300 and 400 °C with each gas at 1 bar, in eV": {"rev-vdW-DF2": [28.85, 3.46, -0.77, -5.03], "r²SCAN+rVV10": [31.45, 6.06, 1.83, -2.43], "optB88-vdW": [26.71, 1.31, -2.92, -7.18], "RPBE": [24.59, -0.8, -5.04, -9.3]}, "agreement": "The functionals disagree on the sign at 300 °C, where they differ by up to 6.87 eV, or 260% of its mean size.", "by_other_methods": {"about": "Enthalpy at 298 K, partly from measurement. The gases and the solid's free atoms are in each method, in Gaussians, with rev-vdW-DF2's vibrations. The atoms condense by their elements' measured enthalpies of sublimation (CRC Handbook, 2000), and a compound forms from its elements in rev-vdW-DF2. It has no spin–orbit coupling, whose lowering of a heavy atom would put deposition further downhill. No rate or simulation uses it. Against the tabulated enthalpies of 12 reductions of gaseous halides and oxides by H₂, the mean absolute error was 0.46 eV (20% of the mean size) in ωB97M-V, 0.55 (23%) in ωB97M(2) and 0.35 (15%) in CCSD(T). So ωB97M-V missed our pass mark (0.5 eV and 15%). On the 26 reactions by which the slabs' methods were checked, the mean absolute error was 0.72 eV (21% of the mean size) in ωB97M-V, 0.85 (25%) in ωB97M(2) and 0.32 (9.4%) in CCSD(T). On the 3 that burn ligands, the mean absolute error was 1.68 eV (2.7% of the mean size) in ωB97M-V, 1.68 (2.7%) in ωB97M(2) and 0.32 (2.1%) in CCSD(T) (on the 1 that gave a value). No scored case had Rh or Ir.", "enthalpy_at_25_°C_eV": {"CCSD(T)": 16.89, "ωB97M-V": 18.52, "ωB97M(2)": 18.45}}}, "doses": [{"dose": "Ir(MeCp)(chd)", "sum": "Ir(MeCp)(chd)(g) → Ir(s) + 2 CCHCHCHC* + 1/2 CCHCHC* + 4 H2(g)", "steps": [{"step": "Ir(MeCp)(chd)(g) → Ir(MeCp)(chd)*", "rev-vdW-DF2": [-1.18, 0.0, 3.6, 3.6, 3.6], "r²SCAN+rVV10": [-1.57, 0.0, 3.6, 3.6, 3.6], "optB88-vdW": [-1.26, 0.0, 3.6, 3.6, 3.6], "RPBE": [0.53, 0.53, -7.6, -6.5, -5.7]}, {"step": "Ir(MeCp)(chd)* → Ir(chd)* + (MeCp)*", "note": "Its top isn't a converged saddle, but is held where a learned potential's was.", "rev-vdW-DF2": [-2.94, 0.32, 9.7, 10.1, 10.4], "r²SCAN+rVV10": [-3.18, 0.25, 10.5, 10.8, 11.0], "optB88-vdW": [-2.81, 0.43, 8.5, 9.1, 9.6], "RPBE": [-2.25, 1.01, 2.3, 4.0, 5.2], "log10_prefactor": 12.9}, {"step": "Ir(chd)* → Ir(cyclo[CH2CHCHCHCHCH])* + H*", "rev-vdW-DF2": [-0.08, 0.57, 8.1, 8.8, 9.4], "r²SCAN+rVV10": [-0.14, 0.59, 7.8, 8.7, 9.2], "optB88-vdW": [-0.04, 0.58, 8.0, 8.8, 9.3], "RPBE": [0.04, 0.87, 4.9, 6.2, 7.2], "bonds_at_the_saddle": "C–H 1.53 Å", "log10_prefactor": 13.9}, {"step": "Ir(cyclo[CH2CHCHCHCHCH])* → Ir* + cyclo[CH2CHCHCHCHCH]*", "rev-vdW-DF2": [0.1, 0.68, 4.5, 5.6, 6.4], "r²SCAN+rVV10": [0.0, 0.62, 5.2, 6.2, 6.9], "optB88-vdW": [0.19, 0.78, 3.5, 4.8, 5.7], "RPBE": [0.91, 1.55, -4.7, -2.0, -0.1], "bonds_at_the_saddle": "Ir–C 2.31 Å", "log10_prefactor": 11.6}, {"step": "cyclo[CH2CHCHCHCHCH]* → C6H6* + H*", "rev-vdW-DF2": [-0.47, 0.44, 9.3, 9.9, 10.4], "r²SCAN+rVV10": [-0.54, 0.41, 9.6, 10.2, 10.6], "optB88-vdW": [-0.41, 0.54, 8.2, 9.0, 9.6], "RPBE": [-0.35, 0.55, 8.1, 9.0, 9.6], "bonds_at_the_saddle": "C–H 1.50 Å", "log10_prefactor": 13.8}, {"step": "(MeCp)* → cyclo[C(CH2)CHCHCHCH]* + H*", "rev-vdW-DF2": [-0.49, 0.51, 9.1, 9.9, 10.4], "r²SCAN+rVV10": [-0.62, 0.43, 9.9, 10.5, 11.0], "optB88-vdW": [-0.43, 0.61, 8.0, 9.0, 9.6], "RPBE": [-0.32, 0.66, 7.5, 8.5, 9.3], "bonds_at_the_saddle": "C–H 1.38 Å", "log10_prefactor": 14.3}, {"step": "cyclo[C(CH2)CHCHCHCH]* → cyclo[C(CH)CHCHCHCH]* + H*", "rev-vdW-DF2": [0.59, 1.1, 2.6, 4.4, 5.7], "r²SCAN+rVV10": [0.54, 1.11, 2.6, 4.4, 5.7], "optB88-vdW": [0.68, 1.21, 1.4, 3.4, 4.9], "RPBE": [0.67, 1.19, 1.7, 3.7, 5.1], "bonds_at_the_saddle": "C–H 1.51 Å", "log10_prefactor": 14.1}, {"step": "C6H6* → cyclo[CCHCHCHCHCH]* + H*", "rev-vdW-DF2": [0.56, 1.2, 2.2, 4.2, 5.7], "r²SCAN+rVV10": [0.47, 1.16, 2.6, 4.5, 5.9], "optB88-vdW": [0.62, 1.29, 1.2, 3.4, 4.9], "RPBE": [0.6, 1.26, 1.6, 3.7, 5.2], "bonds_at_the_saddle": "C–H 1.58 Å", "log10_prefactor": 14.7}, {"step": "cyclo[C(CH)CHCHCHCH]* → cyclo[C(C)CHCHCHCH]* + H*", "rev-vdW-DF2": [0.02, 0.63, 7.7, 8.7, 9.4], "r²SCAN+rVV10": [-0.04, 0.61, 8.0, 8.9, 9.6], "optB88-vdW": [0.08, 0.71, 6.9, 8.0, 8.8], "RPBE": [0.07, 0.69, 7.1, 8.2, 9.0], "bonds_at_the_saddle": "C–H 1.49 Å", "log10_prefactor": 14.3}, {"step": "cyclo[CCHCHCHCHCH]* → cyclo[CCCHCHCHCH]* + H*", "rev-vdW-DF2": [0.26, 1.01, 3.8, 5.6, 6.9], "r²SCAN+rVV10": [0.37, 1.17, 2.1, 4.2, 5.7], "optB88-vdW": [0.09, 0.84, 5.6, 7.1, 8.1], "RPBE": [-0.25, 0.51, 9.1, 10.0, 10.7], "bonds_at_the_saddle": "C–H 1.23 Å", "log10_prefactor": 14.5}, {"step": "cyclo[CCCHCHCHCH]* → CCHCHCHCHC*", "rev-vdW-DF2": [-0.6, 1.0, 3.3, 5.1, 6.3], "r²SCAN+rVV10": [-0.85, 1.04, 2.9, 4.7, 6.0], "optB88-vdW": [-0.36, 1.08, 2.5, 4.4, 5.7], "RPBE": [-0.09, 1.03, 3.0, 4.8, 6.1], "bonds_at_the_saddle": "C–C 1.85 Å", "log10_prefactor": 13.9}, {"step": "cyclo[C(C)CHCHCHCH]* → cyclo[C(C)CCHCHCH]* + H*", "rev-vdW-DF2": [0.34, 0.98, 4.6, 6.3, 7.4], "r²SCAN+rVV10": [0.34, 1.02, 4.2, 5.9, 7.1], "optB88-vdW": [0.28, 0.96, 4.9, 6.5, 7.6], "RPBE": [0.17, 0.84, 6.1, 7.5, 8.5], "bonds_at_the_saddle": "C–H 1.47 Å", "log10_prefactor": 14.9}, {"step": "cyclo[C(C)CCHCHCH]* → CCHCHCHCC*", "rev-vdW-DF2": [-0.29, 0.95, 4.1, 5.8, 7.0], "r²SCAN+rVV10": [-0.3, 1.03, 3.2, 5.1, 6.4], "optB88-vdW": [-0.37, 0.93, 4.3, 6.0, 7.2], "RPBE": [-0.51, 0.8, 5.7, 7.1, 8.2], "bonds_at_the_saddle": "C–C 1.96 Å", "log10_prefactor": 14.2}, {"step": "CCHCHCHCHC* → CCHCHCHCC* + H*", "rev-vdW-DF2": [0.47, 1.58, -1.3, 1.4, 3.4], "r²SCAN+rVV10": [0.55, 1.74, -3.0, 0.0, 2.2], "optB88-vdW": [0.34, 1.5, -0.5, 2.1, 4.0], "RPBE": [0.12, 1.29, 1.7, 4.0, 5.5], "bonds_at_the_saddle": "C–H 1.41 Å", "log10_prefactor": 15.3}, {"step": "CCHCHCHCC* → CCHCHCHC* + C*", "times": "2", "rev-vdW-DF2": [-0.56, 0.9, 4.0, 5.6, 6.7], "r²SCAN+rVV10": [-0.75, 0.92, 3.8, 5.4, 6.6], "optB88-vdW": [-0.4, 1.0, 3.0, 4.8, 6.0], "RPBE": [-0.23, 1.04, 2.5, 4.4, 5.7], "bonds_at_the_saddle": "C–C 1.92 Å", "log10_prefactor": 13.5}, {"step": "C* + H* → CH*", "rev-vdW-DF2": [-0.47, 0.63, 6.5, 7.6, 8.4], "r²SCAN+rVV10": [-0.37, 0.68, 6.0, 7.2, 8.1], "optB88-vdW": [-0.5, 0.66, 6.2, 7.3, 8.2], "RPBE": [-0.54, 0.62, 6.6, 7.7, 8.5], "bonds_at_the_saddle": "C–H 1.53 Å", "log10_prefactor": 13.2}, {"step": "CH* + C* → CHC*", "times": "1/2", "rev-vdW-DF2": [0.72, 1.44, -2.3, 0.4, 2.3], "r²SCAN+rVV10": [0.79, 1.53, -3.2, -0.4, 1.6], "optB88-vdW": [0.68, 1.41, -2.0, 0.6, 2.5], "RPBE": [0.65, 1.41, -2.0, 0.7, 2.5], "bonds_at_the_saddle": "C–C 2.29 Å", "log10_prefactor": 13.0}, {"step": "CHC* + CH* → CHCHC*", "times": "1/2", "rev-vdW-DF2": [0.0, 1.27, -0.5, 1.8, 3.4], "r²SCAN+rVV10": [0.08, 1.4, -1.9, 0.7, 2.5], "optB88-vdW": [-0.05, 1.25, -0.3, 2.0, 3.6], "RPBE": [-0.01, 1.27, -0.6, 1.8, 3.4], "bonds_at_the_saddle": "C–C 2.00 Å", "log10_prefactor": 13.0}, {"step": "CHCHC* + C* → CCHCHC*", "times": "1/2", "rev-vdW-DF2": [-0.53, 1.12, 1.2, 3.2, 4.7], "r²SCAN+rVV10": [-0.42, 1.27, -0.4, 1.9, 3.6], "optB88-vdW": [-0.54, 1.12, 1.2, 3.3, 4.7], "RPBE": [-0.57, 1.12, 1.2, 3.3, 4.7], "bonds_at_the_saddle": "C–C 2.13 Å", "log10_prefactor": 13.1}, {"step": "2 H* → H2*", "times": "4", "rev-vdW-DF2": [0.96, 1.01, 4.0, 6.0, 7.3], "r²SCAN+rVV10": [1.18, 1.19, 2.2, 4.4, 6.0], "optB88-vdW": [0.88, 0.95, 4.7, 6.5, 7.8], "RPBE": [0.77, 0.93, 4.9, 6.7, 7.9], "bonds_at_the_saddle": "H–H 0.76 Å", "log10_prefactor": 14.9}, {"step": "H2* → H2(g)", "times": "4", "rev-vdW-DF2": [0.05, 0.05, 11.1, 11.0, 11.0], "r²SCAN+rVV10": [0.06, 0.06, 11.0, 10.9, 10.9], "optB88-vdW": [0.06, 0.06, 11.0, 10.9, 10.9], "RPBE": [-0.02, 0.0, 11.8, 11.6, 11.5], "log10_prefactor": 11.4}, {"step": "Ir* → Ir(s)", "reaction_energy_eV": {"rev-vdW-DF2": -1.83, "r²SCAN+rVV10": -1.93, "optB88-vdW": -1.73, "RPBE": -1.72}}]}, {"dose": "HCOOH", "sum": "2 CCHCHCHC* + 1/2 CCHCHC* + 12 HCOOH(g) → 24 CO(g) + 31/2 H2(g)", "steps": [{"step": "CCHCHCHC* → CHCHCHC* + C*", "times": "2", "rev-vdW-DF2": [0.59, 1.66, -4.9, -1.9, 0.2], "r²SCAN+rVV10": [0.45, 1.64, -4.8, -1.8, 0.3], "optB88-vdW": [0.71, 1.67, -5.1, -2.1, 0.1], "RPBE": [0.73, 1.72, -5.6, -2.5, -0.3], "bonds_at_the_saddle": "C–C 2.58 Å", "log10_prefactor": 12.6}, {"step": "HCOOH(g) → HCOOH*", "times": "12", "rev-vdW-DF2": [-0.74, 0.0, 5.1, 5.0, 5.0], "r²SCAN+rVV10": [-0.96, 0.0, 5.1, 5.0, 5.0], "optB88-vdW": [-0.75, 0.0, 5.1, 5.0, 5.0], "RPBE": [-0.06, 0.0, 1.6, 1.7, 1.7]}, {"step": "HCOOH* → HCO* + OH*", "times": "12", "rev-vdW-DF2": [0.11, 0.39, 7.9, 8.6, 9.0], "r²SCAN+rVV10": [0.0, 0.32, 8.6, 9.2, 9.6], "optB88-vdW": [0.12, 0.39, 7.9, 8.5, 9.0], "RPBE": [0.38, 0.68, 4.8, 6.0, 6.9], "bonds_at_the_saddle": "C–O 1.95 Å", "log10_prefactor": 12.0}, {"step": "CHCHCHC* → CHCHC* + CH*", "times": "5/2", "rev-vdW-DF2": [-0.22, 0.89, 4.4, 6.0, 7.1], "r²SCAN+rVV10": [-0.3, 0.92, 4.0, 5.7, 6.8], "optB88-vdW": [-0.18, 0.94, 3.8, 5.5, 6.7], "RPBE": [-0.19, 0.93, 3.9, 5.6, 6.7], "bonds_at_the_saddle": "C–C 1.95 Å", "log10_prefactor": 13.7}, {"step": "CHCHC* → CHC* + CH*", "times": "5/2", "rev-vdW-DF2": [0.0, 1.27, 0.6, 2.9, 4.5], "r²SCAN+rVV10": [-0.08, 1.32, 0.2, 2.5, 4.1], "optB88-vdW": [0.05, 1.3, 0.4, 2.7, 4.3], "RPBE": [0.01, 1.29, 0.5, 2.8, 4.4], "bonds_at_the_saddle": "C–C 2.00 Å", "log10_prefactor": 14.1}, {"step": "CHC* → CH* + C*", "times": "5/2", "rev-vdW-DF2": [-0.72, 0.72, 5.1, 6.4, 7.3], "r²SCAN+rVV10": [-0.79, 0.73, 5.1, 6.4, 7.3], "optB88-vdW": [-0.68, 0.74, 5.0, 6.3, 7.2], "RPBE": [-0.65, 0.76, 4.8, 6.1, 7.1], "bonds_at_the_saddle": "C–C 2.29 Å", "log10_prefactor": 12.8}, {"step": "HCO* → CO* + H*", "times": "24", "rev-vdW-DF2": [-1.07, 0.51, 8.8, 9.6, 10.2], "r²SCAN+rVV10": [-1.16, 0.61, 7.7, 8.8, 9.5], "optB88-vdW": [-1.07, 0.5, 8.9, 9.7, 10.3], "RPBE": [-1.24, 0.36, 10.4, 10.9, 11.3], "bonds_at_the_saddle": "C–H 1.18 Å", "log10_prefactor": 14.1}, {"step": "CO* → CO(g)", "times": "24", "rev-vdW-DF2": [2.18, 2.18, -6.5, -2.7, 0.0], "r²SCAN+rVV10": [2.43, 2.43, -9.2, -4.8, -1.8], "optB88-vdW": [2.13, 2.13, -6.0, -2.3, 0.4], "RPBE": [1.8, 1.8, -2.5, 0.7, 2.9], "log10_prefactor": 16.5}, {"step": "CCHCHC* + H* → CHCHCHC*", "times": "1/2", "rev-vdW-DF2": [0.28, 0.6, 6.7, 7.8, 8.5], "r²SCAN+rVV10": [0.36, 0.63, 6.4, 7.5, 8.3], "optB88-vdW": [0.21, 0.64, 6.3, 7.4, 8.2], "RPBE": [0.22, 0.61, 6.5, 7.7, 8.4], "bonds_at_the_saddle": "C–H 1.46 Å", "log10_prefactor": 13.0}, {"step": "CH* + OH* → CHOH*", "times": "12", "rev-vdW-DF2": [0.32, 0.92, 3.3, 5.1, 6.3], "r²SCAN+rVV10": [0.46, 1.02, 2.3, 4.2, 5.5], "optB88-vdW": [0.25, 0.87, 3.8, 5.5, 6.6], "RPBE": [0.06, 0.84, 4.1, 5.7, 6.8], "bonds_at_the_saddle": "C–O 2.06 Å", "log10_prefactor": 13.1}, {"step": "CHOH* → HCO* + H*", "times": "12", "rev-vdW-DF2": [-0.3, 0.39, 10.2, 10.6, 11.0], "r²SCAN+rVV10": [-0.4, 0.44, 9.7, 10.2, 10.6], "optB88-vdW": [-0.29, 0.4, 10.1, 10.6, 10.9], "RPBE": [-0.14, 0.45, 9.6, 10.1, 10.5], "bonds_at_the_saddle": "O–H 1.40 Å", "log10_prefactor": 14.1}, {"step": "C* + H* → CH*", "times": "9/2", "values": "as above"}, {"step": "2 H* → H2*", "times": "31/2", "values": "as above"}, {"step": "H2* → H2(g)", "times": "31/2", "values": "as above"}]}]}, "competing_reactions": {"fastest_steps_of_each_reactant_and_ligand": {"Ir(MeCp)(chd)*": [{"step": "Ir(MeCp)(chd)* → Ir(chd)* + (MeCp)*", "values": "as above"}, {"step": "Ir(MeCp)(chd)* → Ir(cyclo[CH2CHCHCHCHCH])(MeCp)* + H*", "rev-vdW-DF2": [-2.83, 0.49, 8.9, 9.8, 10.4], "r²SCAN+rVV10": [-3.16, 0.63, 7.4, 8.5, 9.3], "optB88-vdW": [-2.6, 0.49, 9.0, 9.8, 10.4], "RPBE": [-1.2, 0.03, 13.0, 13.1, 13.1], "bonds_at_the_saddle": "C–H 1.60 Å", "log10_prefactor": 14.1}, {"step": "Ir(MeCp)(chd)* → Ir(cyclo[C(CH2)CHCHCHCH])(chd)* + H*", "rev-vdW-DF2": [-2.82, 0.6, 7.7, 8.8, 9.5], "r²SCAN+rVV10": [-3.1, 0.62, 7.5, 8.6, 9.3], "optB88-vdW": [-2.63, 0.71, 6.6, 7.8, 8.7], "RPBE": [-1.71, 0.58, 8.0, 9.0, 9.7], "bonds_at_the_saddle": "C–H 1.44 Å", "log10_prefactor": 14.1}, {"step": "Ir(MeCp)(chd)* → Ir(MeCp)(chd)(g)", "rev-vdW-DF2": [1.18, 1.18, 5.9, 8.1, 9.6], "r²SCAN+rVV10": [1.57, 1.57, 1.8, 4.6, 6.6], "optB88-vdW": [1.26, 1.26, 5.0, 7.3, 8.9], "RPBE": [-0.53, 0.0, 13.0, 13.1, 13.1], "log10_prefactor": 18.5}], "HCOOH*": [{"step": "HCOOH* → HCOO* + H*", "rev-vdW-DF2": [-0.62, 0.39, 10.0, 10.5, 10.9], "r²SCAN+rVV10": [-0.78, 0.41, 9.8, 10.3, 10.7], "optB88-vdW": [-0.63, 0.37, 10.2, 10.7, 11.0], "RPBE": [-0.43, 0.43, 9.6, 10.2, 10.6], "bonds_at_the_saddle": "O–H 1.61 Å", "log10_prefactor": 14.0}, {"step": "HCOOH* → HCOOH(g)", "rev-vdW-DF2": [0.74, 0.74, 9.2, 10.4, 11.3], "r²SCAN+rVV10": [0.96, 0.96, 6.8, 8.5, 9.6], "optB88-vdW": [0.75, 0.75, 9.0, 10.3, 11.2], "RPBE": [0.06, 0.06, 13.0, 13.1, 13.1], "log10_prefactor": 16.9}, {"step": "HCOOH* → HCO* + OH*", "values": "as above"}], "(MeCp)*": [{"step": "(MeCp)* → cyclo[C(CH2)CHCHCHCH]* + H*", "values": "as above"}], "chd*": [{"step": "chd* → cyclo[CH2CHCHCHCHCH]* + H*", "rev-vdW-DF2": [-0.48, 0.44, 9.2, 9.8, 10.3], "r²SCAN+rVV10": [-0.6, 0.4, 9.6, 10.2, 10.6], "optB88-vdW": [-0.42, 0.53, 8.2, 9.0, 9.6], "RPBE": [-0.35, 0.56, 7.9, 8.8, 9.4], "bonds_at_the_saddle": "C–H 1.48 Å", "log10_prefactor": 13.7}, {"step": "chd* → chd(g)", "rev-vdW-DF2": [2.53, 2.53, -7.9, -3.2, 0.0], "r²SCAN+rVV10": [2.96, 2.96, -12.5, -7.0, -3.3], "optB88-vdW": [2.38, 2.38, -6.3, -1.9, 1.1], "RPBE": [0.81, 0.81, 10.5, 11.9, 12.9], "log10_prefactor": 19.0}]}, "the_precursor_alone": {"about": "One dose and purge of the precursor on the clean face at 400 °C, in rev-vdW-DF2's simulation.", "gases_given_off_less_taken_up_per_nm2": {"H2(g)": 6.2, "Ir(MeCp)(chd)(g)": -1.7, "C6H6(g)": 0.55}, "left_on_each_nm2": {"CCHCHCHC*": 2.6, "CCHCHC*": 0.82, "C*": 0.56}, "one_of_its_routes": "Ir(MeCp)(chd)(g) → Ir(s) + C6H6(g) + CCHCHCHC* + 3 H2(g) + C*", "steps": [{"step": "Ir(MeCp)(chd)(g) → Ir(MeCp)(chd)*", "values": "as above"}, {"step": "Ir(MeCp)(chd)* → Ir(chd)* + (MeCp)*", "values": "as above"}, {"step": "Ir(chd)* → Ir(cyclo[CH2CHCHCHCHCH])* + H*", "values": "as above"}, {"step": "Ir(cyclo[CH2CHCHCHCHCH])* → Ir* + cyclo[CH2CHCHCHCHCH]*", "values": "as above"}, {"step": "cyclo[CH2CHCHCHCHCH]* → C6H6* + H*", "values": "as above"}, {"step": "(MeCp)* → cyclo[C(CH2)CHCHCHCH]* + H*", "values": "as above"}, {"step": "cyclo[C(CH2)CHCHCHCH]* → cyclo[C(CH)CHCHCHCH]* + H*", "values": "as above"}, {"step": "C6H6* → C6H6(g)", "rev-vdW-DF2": [2.29, 2.29, -6.0, -1.8, 1.1], "r²SCAN+rVV10": [2.73, 2.73, -10.8, -5.8, -2.3], "optB88-vdW": [2.04, 2.04, -3.4, 0.3, 2.9], "RPBE": [0.5, 0.5, 13.0, 13.1, 13.1], "log10_prefactor": 18.3}, {"step": "cyclo[C(CH)CHCHCHCH]* → cyclo[C(C)CHCHCHCH]* + H*", "values": "as above"}, {"step": "cyclo[C(C)CHCHCHCH]* → cyclo[C(C)CCHCHCH]* + H*", "values": "as above"}, {"step": "cyclo[C(C)CCHCHCH]* → CCHCHCHCC*", "values": "as above"}, {"step": "CCHCHCHCC* → CCHCHCHC* + C*", "values": "as above"}, {"step": "2 H* → H2*", "times": "3", "values": "as above"}, {"step": "H2* → H2(g)", "times": "3", "values": "as above"}, {"step": "Ir* → Ir(s)", "values": "as above"}]}, "by_thermodynamics": {"about": "Each reactant's most favourable overall reaction by itself or with the film, whatever its rate, among the calculated solids and this network's gases, by rev-vdW-DF2's free energy at 300 °C.", "Ir(MeCp)(chd)": {"reaction": "Ir(MeCp)(chd)(g) → Ir(s) + 33/4 C(s) + 15/4 CH4(g)", "electronic energy, and free energy at 200, 300 and 400 °C with each gas at 1 bar, in eV": {"rev-vdW-DF2": [-5.45, -7.22, -7.55, -7.87], "r²SCAN+rVV10": [-5.63, -7.41, -7.73, -8.05], "optB88-vdW": [-5.64, -7.41, -7.74, -8.06], "RPBE": [-4.45, -6.23, -6.56, -6.87]}, "agreement": "The functionals agree on the sign at 300 °C, where they differ by up to 1.18 eV, or 16% of its mean size."}, "HCOOH": {"reaction": "HCOOH(g) → 3/4 CO2(g) + 1/4 CH4(g) + 1/2 H2O(g)", "electronic energy, and free energy at 200, 300 and 400 °C with each gas at 1 bar, in eV": {"rev-vdW-DF2": [-0.48, -0.78, -0.84, -0.9], "r²SCAN+rVV10": [-0.51, -0.81, -0.87, -0.93], "optB88-vdW": [-0.5, -0.8, -0.86, -0.92], "RPBE": [-0.62, -0.92, -0.98, -1.04]}, "agreement": "The functionals agree on the sign at 300 °C, where they differ by up to 0.14 eV, or 16% of its mean size."}}, "decomposition_in_the_gas": {"method": "Single points in Gaussian bases in our DFT code, on PBE0-D3(BJ) structures, for the single steps that a search with the learned potential OrbMol-v2 found likeliest. Saddles have transition-state theory's rates, and bonds that break without one a ceiling, from rejoining at every collision. The rates are for 10 Pa of the vapour in 100 Pa of N2, and are forward ones alone, so less is lost where the products rejoin. Surfaces, chains and routes of several steps aren't counted, and can be far faster. Against 5 measured rates of silanes' and aluminium alkyls' eliminations at high pressure, the rates were off by a mean factor of 18.1 in ωB97M-V, 19.8 in PBE0-D3(BJ) and 86.0 in r²SCAN-D4. As free-energy barriers, in ωB97M-V, 8 differences between them of over 0.2 eV (0.68 on average) were 29% off, and 100% had the right sign. So ωB97M-V missed our pass mark (tenfold, with differences under 50% off and 85% right in sign). No transition metal's rate was checked, nor the slowing at low pressure. These rates aren't in the simulation.", "Ir(MeCp)(chd)": {"fastest_at_400_°C": "Ir(MeCp)(chd) → IrH(chd) + cyclo[C(CH2)CHCHCHCH]", "doubts": ["A cyclic diene can pass its hydrogens to the metal and on to another ligand, or lose them as H2, in several steps, which the total lacks."], "log10 of a ceiling on the calculated channels' forward rate per second at 200, 300 and 400 °C": {"ωB97M-V": [-22.2, -14.9, -9.7], "PBE0-D3(BJ)": [-22.1, -14.8, -9.7], "r²SCAN-D4": [-19.7, -12.8, -7.9], "ωB97M(2)": [-24.3, -16.7, -11.3], "CCSD(T)": [-21.0, -13.8, -8.8]}}, "HCOOH": {"fastest_at_400_°C": "HCOOH → H2O + CO", "log10 of the calculated channels' forward rate per second at 200, 300 and 400 °C": {"ωB97M-V": [-18.4, -13.1, -9.4], "PBE0-D3(BJ)": [-18.0, -12.8, -9.1], "r²SCAN-D4": [-16.7, -11.7, -8.2], "ωB97M(2)": [-18.3, -13.0, -9.3], "CCSD(T)": [-18.4, -13.1, -9.3]}}}}, "simulated_growth": {"about": "Simulated every 25 °C. Growth is the metal's atoms a nm² in the last cycle, and counts from 0.15. It's unlimited, as in chemical vapour deposition, if it's over 30 or if a dose of the precursor by itself still deposits over a quarter as much after 200 to 1,900 s of it, on the shared steps, which lack any traps or routes that this cycle's add. That deposit may then still be changing, by tenfold or more. What one reactant deposits otherwise is named at about that share, and etching is a net loss of the metal. Such rates assume an endless supply of gas. Self-limited growth needn't be saturated, since the cycle may clear the residues that stop a reactant by itself. A window is where growth is self-limited, the metal's share of the deposit is within 9 at.% of the film's, the precursor doesn't go on depositing with its residues, and no foreign solid is named. One is named only if it's favoured at the end of every dose (in unlimited growth, of the precursor's), among the elements and the incomplete set of compounds, nearly all binary, that were calculated. The face also has to hold over one atom a nm² of each of its foreign elements, even if only in whole ligands, so a solid may be favoured within a window too. Of several, the one that gains most for each of its atoms is named, though another may be more stable. Wherever growth passed those tests as self-limited, up to five cycles were also run with the precursor's dose 100 times as long, and likewise with that of any co-reactant with Al or Zn. The precursor's part of a deposit is its metal, and that co-reactant's is all the rest. Unless that part was then under 4.5 atoms a nm², or under 7.5 times the usual growth, whole runs followed with the dose 10 and 100 times as long, and one that swings gives its mean. A rise from one length to the next is steep if each usual dose's length adds over 0.15 atoms a nm², and over a quarter of the usual growth. Growth doesn't count as self-limited where that part passes 45 atoms a nm² (80 for the precursor on a metal, with a co-reactant of Si or B, or with one of Al or Zn where the precursor alone deposits under 0.15) with or after a steep rise, even if it then levels off. Where the hundredfold dose gave under 45, but over 13.5 and over 22.5 times the usual growth, a dose 1,000 times as long was run too, which counts only if its own rise is steep. All those runs start from the clean face, which a longer dose can poison sooner, so a rise can be missed. The amounts are given up to 400 °C, and not for the further runs. All four functionals put every checked deposition from a halide, a carbonyl or RuO4 too far uphill, by about half of its enthalpy's mean size, so a lack of growth, or etching, may be false even where they agree.", "doubt": "The precursor's carbon has no sink in the model's main runs, so any that stays shuts the face, and limits the growth by assumption. A lack of deposition by the precursor alone, or a window's upper end, is therefore no sign that it's stable. In the other limit, if its carbon can also become graphite with no barrier, which may be too easy, the precursor alone first goes on depositing at 425 °C in rev-vdW-DF2. Only bare C atoms and chains become graphite, so any other fragments can jam the face, and delay that by over 100 K.", "rev-vdW-DF2": {"outcomes": {"50 to 350 °C": "no growth of Ir, with solid C favoured", "375 to 425 °C": "self-limited growth, with solid C favoured", "450 to 650 °C": "self-limited growth"}, "°C": [100, 150, 200, 250, 300, 350, 400], "Ir in a cycle": [0, 0, 0, 0, 0, 0, 0.88], "Ir from the precursor alone, with no sink for its carbon": [0, 0, 0, 0, 0, 0, 0], "Ir from the precursor alone, if its residues can form solids, and its carbon graphite, with no barrier": [0, 0, 0, 0, 0, 0, 0], "C left in broken ligands by its first dose": [15, 14, 15, 15, 17, 18, 17], "at_350_°C_where_the_cycles_give_no_growth": {"left_on_each_nm2": {"CCHCHCHC*": 2.7, "CCHCHC*": 1.3, "O*": 0.2}, "most_limiting_step": "Ir(MeCp)(chd)* → Ir(chd)* + (MeCp)*, in the dose and purge of Ir(MeCp)(chd). Its barrier on the bare face is 0.32 eV. Made ten times faster both ways, it raises the growth a few cycles later from 0.0016 to 0.0098, the most of 27 tried that pile up no residue. Over the last 20 of 200 more cycles the mean growth is 0.005 with that haste, and 0.0016 without."}}, "r²SCAN+rVV10": {"outcomes": {"50 to 425 °C": "no growth of Ir, with solid C favoured", "450 to 475 °C": "self-limited growth, with solid C favoured", "500 to 650 °C": "self-limited growth"}, "°C": [100, 150, 200, 250, 300, 350, 400], "Ir in a cycle": [0, 0, 0, 0, 0, 0, 0], "Ir from the precursor alone, with no sink for its carbon": [0, 0, 0, 0, 0, 0, 0], "Ir from the precursor alone, if its residues can form solids, and its carbon graphite, with no barrier": [0, 0, 0, 0, 0, 0, 0], "C left in broken ligands by its first dose": [15, 16, 16, 16, 18, 19, 19], "at_400_°C_where_the_cycles_give_no_growth": {"left_on_each_nm2": {"CCHCHCHC*": 3.1, "CCHCHC*": 0.88, "O*": 0.34}, "most_limiting_step": "Ir(MeCp)(chd)* → Ir(chd)* + (MeCp)*, in the dose and purge of Ir(MeCp)(chd). Its barrier on the bare face is 0.25 eV. Made ten times faster both ways, it raises the growth a few cycles later from 0.00057 to 0.0018, the most of 43 tried that pile up no residue. Over the last 20 of 200 more cycles the mean growth is 0.00097 with that haste, and 0.0006 without."}}, "optB88-vdW": {"outcomes": {"50 to 350 °C": "no growth of Ir, with solid C favoured", "375 to 425 °C": "self-limited growth, with solid C favoured", "450 to 650 °C": "self-limited growth"}, "°C": [100, 150, 200, 250, 300, 350, 400], "Ir in a cycle": [0.0088, 0, 0, 0, 0, 0, 1.2], "Ir from the precursor alone, with no sink for its carbon": [0.018, 0, 0, 0, 0, 0, 0], "Ir from the precursor alone, if its residues can form solids, and its carbon graphite, with no barrier": [0.025, 0, 0, 0, 0, 0, 1.5], "C left in broken ligands by its first dose": [13, 16, 16, 17, 18, 19, 18], "at_350_°C_where_the_cycles_give_no_growth": {"left_on_each_nm2": {"CCHCHCHC*": 3.2, "CCHCHC*": 0.76, "O*": 0.41}, "most_limiting_step": "CH* + OH* → CHOH*, in the dose and purge of HCOOH. Its barrier on the bare face is 0.87 eV. Made ten times faster both ways, it raises the growth a few cycles later from 0.0014 to 0.027, the most of 42 tried that pile up no residue. Over the last 20 of 200 more cycles the mean growth is 0.055 with that haste, and 0.0013 without."}}, "RPBE": {"outcomes": {"50 to 650 °C": "no growth of Ir"}, "°C": [100, 150, 200, 250, 300, 350, 400], "Ir in a cycle": [0, 0, 0, 0, 0, 0, 0], "Ir from the precursor alone, with no sink for its carbon": [0, 0, 0, 0, 0, 0, 0], "Ir from the precursor alone, if its residues can form solids, and its carbon graphite, with no barrier": [0, 0, 0, 0, 0, 0, 0], "C left in broken ligands by its first dose": [0, 0, 0, 0, 0, 0, 0], "at_400_°C_where_the_cycles_give_no_growth": {"left_on_each_nm2": {}, "most_limiting_step": "Ir(MeCp)(chd)(g) → Ir(MeCp)(chd)*, in the dose and purge of Ir(MeCp)(chd). Its barrier on the bare face is 0.53 eV. Made ten times faster both ways, it raises the growth a few cycles later from 3e-05 to 5.4e-05, the most of 39 tried that pile up no residue. Over the last 20 of 200 more cycles the mean growth is 5.4e-05 with that haste, and 3e-05 without."}}, "rev-vdW-DF2, if every adsorbate crowds every other": {"50 to 350 °C": "no growth of Ir, with solid C favoured", "375 to 425 °C": "self-limited growth, with solid C favoured", "450 to 650 °C": "self-limited growth"}}, "one_simulated_cycle": {"about": "Cycle 8 of rev-vdW-DF2's simulation at 400 °C, on each nm². Only the largest amounts are given.", "doses": [{"dose": "Ir(MeCp)(chd)", "gases_given_off_less_taken_up": {"H2(g)": 2.4, "Ir(MeCp)(chd)(g)": -0.88, "C6H6(g)": 0.63}, "left_after_its_purge": {"CCHCHCHC*": 1.8, "CCHCHC*": 1.7, "C*": 0.59}}, {"dose": "HCOOH", "gases_given_off_less_taken_up": {"HCOOH(g)": -270000, "H2(g)": 260000, "CO2(g)": 260000, "CO(g)": 2600, "H2O(g)": 2600}, "left_after_its_purge": {"C*": 2.2, "CCHCHC*": 0.9, "CCHCHCHC*": 0.76}}]}, "simulated_window_up_to_400_°C": {"rev-vdW-DF2": "none", "r²SCAN+rVV10": "none", "optB88-vdW": "none", "RPBE": "none", "agreement": "No functional has one.", "rev-vdW-DF2, if every adsorbate crowds every other": "none", "self-limited growth, without the window's other conditions": {"rev-vdW-DF2": "375 to 400 °C", "r²SCAN+rVV10": "none", "optB88-vdW": "375 to 400 °C", "RPBE": "none"}}}